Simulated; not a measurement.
{"material": "amorphous SiO₂/largely crystalline HfO₂ with an oxide layer of 75% B and 25% Ti", "family": "dipole layers between amorphous silica and largely crystalline hafnia", "design": {"dopant": "B", "codopant": "Ti", "share": 25}, "added_cations_1e14_per_cm2": {"B": 5.44, "Ti": 1.81}, "method": "Learned potentials made this structure. NEP89 quenched the two films, and PET-MAD relaxed them, and then, with every mass set to 25 u, melted the middle of the stack at 5000 K, held it at 3200 K for 4.5 ps, cooled it to 1400 K in 9 ps and then to 100 K, and relaxed it. r²SCAN at 500 eV (PAW, Γ point, dipole correction) then relaxed it for up to 12 steps, towards 0.12 eV/Å. Atoms tagged 0 stayed where the potentials put them, and those tagged 2 moved as one body. The undoped stacks' and crystalline oxides' values were calculated beforehand in the DFT code, with the same PAW files. A threshold shift is the vacuum step of a blank, which is the same stack with a layer of HfO₂, less this stack's.", "check_against_measurements": "This method missed its check: for six elements, differences between mean shifts were 0.32 V off, where 0.25 was allowed and predicting no change gives 0.44. That supports a large change's direction, and not its size. The other quantities are unchecked. No measured shift was compared for B. Measured with Ti alone, in other stacks: about +0.25 V for 1 nm of its oxide (Maeng et al., Applied Physics Letters 96, 082905, 2010).", "limits": "There is no silicon channel, gate metal or fixed charge, and the layer was put at the interface by hand. The potentials have no explicit long-range electrostatics. PET-MAD's energies favour large dipoles more than r²SCAN's do, so it probably exaggerates differences between layers. The slab's free faces can set its gap. The melt's height is fixed by an assumed volume for each oxide, which the added thickness mostly repeats.", "note": "This is one small glass. Its step scatters from glass to glass by 0.6 to 1.2 V, depending on the layer, so only the mean of many is a prediction. A state's shares are as the DFT code divides it among the atoms, and another division would give other shares.", "zero_of_the_shifts": "The blank only adds HfO₂ to HfO₂, which should shift nothing, yet its vacuum step lies 0.26 ± 0.05 V from that of the stack with no layer, for an unknown cause. So the zero of these shifts is unsure by about that much, and those from the blank were mostly more negative than the measured ones. This layer's mean shift is negative from the blank and positive from the stack with no layer, so the calculation doesn't show which way it moves a threshold.", "threshold_shift_of_all_cells_V": {"mean": -0.088, "standard_error": 0.072, "cells": 128, "mean_from_the_stack_with_no_layer": 0.177}, "r2SCAN": {"vacuum_step_hafnia_less_silica_eV": -0.829, "slab_gap_eV": 3.05, "highest_filled_state_shares": {"O": 0.94, "Si": 0.0, "Hf": 0.06, "B": 0.0, "Ti": 0.0}, "lowest_empty_state_shares": {"O": 0.21, "Si": 0.01, "Hf": 0.04, "B": 0.01, "Ti": 0.73}, "threshold_shift_V": 0.032, "largest_force_left_eV_per_angstrom": 0.048, "dopants": {"B": {"effective_coordination_number": 2.9, "oxygen_bond_angstrom": 1.363, "share_of_its_oxygens_on_Si": 0.21, "share_of_its_oxygens_on_Hf": 0.57}, "Ti": {"effective_coordination_number": 4.62, "oxygen_bond_angstrom": 1.882, "share_of_its_oxygens_on_Si": 0.3, "share_of_its_oxygens_on_Hf": 0.6}}, "Si_O_Si_bridges": 45, "oxygens_on_one_Si": 6, "O_O_bonds": 0}, "structure_from_the_learned_potentials": {"cell_angstrom": [10.5, 10.5, 29.0], "elements": "O Si O O Si O O O Si O O O Si Si O O Si O O Si Si Si O O O O O O O Si Si O O Si O Si Si O Si O O O O O O O Si O O Si O Si O Si O Si O O O Si O O O Si O O Si Si O O O O O O Hf O O Hf O Hf O Hf O O Hf O O O O O O Hf O O Hf Hf O O Hf O Hf O O O O O O Hf Hf Hf O Hf O Hf Hf O Hf O O O O Hf O O O Hf Hf O O Hf O O O Hf O O Hf O O O Hf O O O O O O O O O B B Ti O O B B B O O O B O O Ti", "tags": "111010011110011110000000011011011100110100001000111110100110100100001011222122221211212122112121111122112111112221121122112212211222121112221221111111111111111111111", "positions_angstrom": [[1.742, 9.399, 10.547], [1.831, 0.472, 10.81], [5.944, 6.136, 9.346], [5.727, 4.44, 7.539], [4.397, 8.463, 11.79], [9.86, 3.636, 6.139], [4.069, 10.345, 7.878], [7.496, 7.998, 10.651], [2.391, 2.087, 12.94], [7.113, 4.004, 10.045], [5.79, 8.269, 12.576], [3.89, 1.062, 5.535], [5.192, 7.603, 6.323], [7.597, 0.978, 12.767], [1.162, 4.58, 10.214], [3.17, 5.879, 9.429], [1.553, 5.982, 9.501], [2.062, 2.992, 5.888], [9.553, 6.292, 6.297], [6.739, 4.906, 8.697], [4.602, 10.347, 6.333], [10.162, 10.208, 6.765], [0.714, 2.523, 8.076], [4.682, 3.587, 5.451], [3.867, 2.398, 7.794], [8.172, 7.333, 13.095], [3.82, 2.253, 12.18], [0.279, 1.008, 5.968], [9.007, 2.453, 9.336], [8.489, 8.64, 9.571], [3.622, 2.554, 6.174], [0.851, 7.073, 10.478], [0.59, 0.785, 19.677], [7.366, 8.397, 12.224], [6.201, 0.14, 6.5], [4.479, 6.776, 9.167], [0.482, 8.527, 11.029], [0.485, 1.313, 10.507], [4.22, 1.172, 8.82], [2.9, 1.106, 9.801], [7.399, 4.626, 5.563], [4.439, 8.884, 5.625], [8.222, 4.952, 8.01], [5.248, 6.187, 5.529], [5.326, 1.316, 10.029], [1.017, 6.368, 8.005], [5.783, 4.693, 5.946], [9.318, 7.638, 8.633], [0.22, 8.606, 12.611], [0.596, 4.399, 11.74], [4.186, 10.087, 11.729], [4.836, 1.084, 11.621], [1.895, 0.643, 12.43], [8.778, 4.847, 6.464], [7.903, 9.929, 12.438], [7.301, 9.563, 7.003], [8.658, 9.953, 6.224], [1.289, 3.16, 12.539], [3.308, 7.529, 12.597], [10.303, 7.266, 7.389], [8.118, 2.03, 11.682], [10.142, 0.188, 8.319], [4.367, 7.405, 7.694], [8.424, 3.22, 10.644], [7.586, 9.566, 8.606], [0.325, 8.695, 6.735], [10.347, 1.604, 9.087], [0.586, 2.57, 6.46], [9.501, 4.167, 11.462], [6.732, 8.081, 6.6], [9.674, 9.269, 10.457], [4.434, 7.972, 10.258], [8.694, 9.545, 21.534], [5.194, 6.822, 21.734], [1.695, 8.297, 23.119], [6.78, 0.615, 19.931], [3.436, 1.901, 23.543], [10.441, 0.46, 22.013], [5.188, 4.293, 21.537], [10.441, 5.709, 22.02], [0.776, 4.661, 19.176], [5.196, 8.296, 23.124], [4.784, 3.531, 16.915], [2.765, 8.199, 18.092], [6.942, 0.458, 22.02], [2.454, 10.143, 15.322], [6.94, 1.898, 23.548], [5.087, 10.14, 17.394], [10.444, 9.592, 23.486], [1.692, 6.822, 21.732], [5.517, 6.035, 17.747], [9.829, 5.452, 16.619], [1.691, 1.573, 21.727], [10.016, 9.086, 14.88], [8.688, 3.045, 23.124], [1.779, 6.397, 18.809], [6.605, 8.29, 19.249], [8.68, 4.982, 18.284], [8.094, 3.609, 19.538], [8.999, 5.558, 14.877], [1.689, 3.044, 23.121], [6.948, 9.592, 23.497], [1.11, 7.54, 14.504], [9.491, 2.326, 16.062], [3.444, 7.152, 23.543], [3.414, 3.062, 19.499], [3.456, 5.876, 19.925], [7.241, 6.691, 18.432], [10.326, 1.174, 17.588], [1.839, 8.483, 16.317], [10.441, 1.898, 23.544], [3.442, 5.709, 22.018], [8.693, 6.823, 21.732], [4.687, 4.55, 19.07], [1.524, 2.864, 19.68], [8.691, 1.575, 21.731], [2.452, 3.585, 16.206], [8.339, 7.012, 16.805], [3.446, 9.595, 23.495], [10.446, 7.15, 23.548], [6.364, 3.19, 18.56], [1.679, 9.514, 19.378], [5.2, 9.543, 21.538], [5.192, 1.571, 21.734], [6.774, 5.341, 19.934], [8.695, 8.296, 23.121], [6.941, 5.708, 22.022], [0.809, 4.351, 15.838], [0.73, 6.829, 17.05], [3.441, 0.459, 22.017], [6.932, 4.341, 23.498], [1.698, 9.544, 21.534], [3.457, 10.442, 19.873], [5.188, 3.046, 23.123], [1.528, 2.297, 17.601], [0.691, 7.807, 19.653], [5.455, 9.881, 19.38], [8.683, 4.295, 21.54], [6.946, 7.148, 23.549], [1.689, 4.293, 21.538], [4.531, 5.868, 15.971], [10.434, 4.34, 23.494], [3.437, 4.344, 23.495], [1.172, 5.607, 12.693], [8.2, 1.395, 14.209], [6.154, 6.115, 14.943], [0.799, 9.87, 17.502], [6.278, 1.599, 16.8], [3.047, 5.119, 17.457], [3.274, 4.867, 14.648], [0.197, 8.384, 13.918], [8.766, 9.457, 15.382], [7.773, 6.893, 14.858], [7.635, 8.838, 15.182], [2.552, 1.96, 14.601], [3.168, 0.73, 15.16], [5.837, 2.757, 17.338], [5.275, 0.642, 16.553], [6.001, 1.157, 12.717], [3.376, 7.344, 15.436], [8.877, 0.149, 16.155], [8.805, 1.378, 15.416], [9.412, 2.389, 18.872], [4.455, 0.977, 15.495], [2.435, 6.415, 13.738]]}, "structure_after_r2SCAN": {"cell_angstrom": [10.5, 10.5, 29.0], "elements": "O Si O O Si O O O Si O O O Si Si O O Si O O Si Si Si O O O O O O O Si Si O O Si O Si Si O Si O O O O O O O Si O O Si O Si O Si O Si O O O Si O O O Si O O Si Si O O O O O O Hf O O Hf O Hf O Hf O O Hf O O O O O O Hf O O Hf Hf O O Hf O Hf O O O O O O Hf Hf Hf O Hf O Hf Hf O Hf O O O O Hf O O O Hf Hf O O Hf O O O Hf O O Hf O O O Hf O O O O O O O O O B B Ti O O B B B O O O B O O Ti", "tags": "111010011110011110000000011011011100110100001000111110100110100100001011222122221211212122112121111122112111112221121122112212211222121112221221111111111111111111111", "positions_angstrom": [[1.752, 9.389, 10.474], [1.833, 0.455, 10.776], [5.952, 6.142, 9.335], [5.727, 4.44, 7.539], [4.423, 8.47, 11.788], [9.86, 3.636, 6.139], [4.069, 10.345, 7.878], [7.492, 8.049, 10.664], [2.356, 2.063, 12.901], [7.101, 3.997, 10.038], [5.816, 8.319, 12.586], [3.89, 1.062, 5.535], [5.192, 7.603, 6.323], [7.579, 1.046, 12.816], [1.167, 4.56, 10.176], [3.173, 5.882, 9.432], [1.555, 5.977, 9.495], [2.062, 2.992, 5.888], [9.553, 6.292, 6.297], [6.739, 4.906, 8.697], [4.602, 10.347, 6.333], [10.162, 10.208, 6.765], [0.714, 2.523, 8.076], [4.682, 3.587, 5.451], [3.867, 2.398, 7.794], [8.238, 7.414, 13.082], [3.791, 2.249, 12.159], [0.279, 1.008, 5.968], [8.997, 2.435, 9.351], [8.494, 8.645, 9.57], [3.622, 2.554, 6.174], [0.844, 7.06, 10.473], [0.46, 0.65, 19.63], [7.391, 8.468, 12.237], [6.201, 0.14, 6.5], [4.479, 6.776, 9.167], [0.501, 8.527, 11.001], [0.488, 1.302, 10.499], [4.22, 1.172, 8.82], [2.895, 1.11, 9.781], [7.399, 4.626, 5.563], [4.439, 8.884, 5.625], [8.222, 4.952, 8.01], [5.248, 6.187, 5.529], [5.325, 1.323, 10.026], [1.017, 6.368, 8.005], [5.783, 4.693, 5.946], [9.318, 7.638, 8.633], [0.276, 8.661, 12.58], [0.595, 4.387, 11.701], [4.189, 10.092, 11.716], [4.829, 1.092, 11.615], [1.895, 0.61, 12.394], [8.778, 4.847, 6.464], [7.916, 10.004, 12.472], [7.301, 9.563, 7.003], [8.658, 9.953, 6.224], [1.25, 3.124, 12.489], [3.326, 7.537, 12.574], [10.303, 7.266, 7.389], [8.123, 2.082, 11.728], [10.142, 0.188, 8.319], [4.367, 7.405, 7.694], [8.416, 3.23, 10.644], [7.586, 9.566, 8.606], [0.325, 8.695, 6.735], [10.347, 1.604, 9.087], [0.586, 2.57, 6.46], [9.498, 4.201, 11.418], [6.732, 8.081, 6.6], [9.683, 9.268, 10.451], [4.462, 7.974, 10.257], [8.656, 9.514, 21.439], [5.156, 6.791, 21.638], [1.657, 8.266, 23.024], [6.747, 0.582, 19.821], [3.398, 1.87, 23.448], [10.403, 0.429, 21.918], [5.15, 4.262, 21.442], [10.403, 5.678, 21.925], [0.746, 4.716, 19.113], [5.158, 8.265, 23.028], [4.784, 3.505, 16.807], [2.741, 8.183, 17.98], [6.904, 0.427, 21.925], [2.443, 10.064, 15.172], [6.902, 1.867, 23.453], [5.051, 10.077, 17.301], [10.406, 9.561, 23.391], [1.654, 6.791, 21.636], [5.494, 5.992, 17.673], [9.804, 5.371, 16.526], [1.653, 1.542, 21.632], [10.086, 9.077, 14.863], [8.65, 3.014, 23.029], [1.782, 6.393, 18.7], [6.576, 8.247, 19.154], [8.633, 4.929, 18.17], [8.079, 3.589, 19.454], [8.966, 5.526, 14.794], [1.651, 3.013, 23.025], [6.91, 9.561, 23.401], [1.081, 7.46, 14.431], [9.177, 2.429, 16.308], [3.406, 7.121, 23.448], [3.315, 3.071, 19.369], [3.453, 5.861, 19.831], [7.216, 6.649, 18.347], [10.286, 1.16, 17.643], [1.777, 8.459, 16.229], [10.403, 1.866, 23.449], [3.404, 5.678, 21.923], [8.655, 6.792, 21.637], [4.642, 4.502, 18.984], [1.406, 2.907, 19.627], [8.653, 1.544, 21.636], [2.434, 3.535, 16.155], [8.347, 6.981, 16.737], [3.408, 9.564, 23.399], [10.408, 7.119, 23.452], [6.361, 3.156, 18.456], [1.663, 9.482, 19.289], [5.162, 9.512, 21.443], [5.154, 1.54, 21.639], [6.783, 5.304, 19.852], [8.657, 8.265, 23.026], [6.903, 5.677, 21.926], [0.787, 4.27, 15.74], [0.697, 6.772, 16.952], [3.403, 0.428, 21.922], [6.894, 4.31, 23.402], [1.66, 9.512, 21.438], [3.428, 10.428, 19.779], [5.15, 3.015, 23.027], [1.463, 2.26, 17.53], [0.68, 7.783, 19.551], [5.424, 9.838, 19.292], [8.645, 4.264, 21.444], [6.908, 7.117, 23.453], [1.651, 4.262, 21.442], [4.532, 5.828, 15.891], [10.396, 4.309, 23.399], [3.399, 4.312, 23.4], [1.2, 5.577, 12.64], [8.122, 1.506, 14.276], [6.141, 6.183, 14.864], [0.81, 9.9, 17.407], [6.241, 1.543, 16.728], [3.026, 5.087, 17.362], [3.284, 4.825, 14.571], [0.226, 8.368, 13.869], [8.843, 9.491, 15.349], [7.787, 6.909, 14.824], [7.704, 8.88, 15.174], [2.483, 1.916, 14.555], [3.114, 0.682, 15.082], [5.821, 2.721, 17.247], [5.225, 0.6, 16.485], [5.983, 1.196, 12.717], [3.336, 7.282, 15.376], [8.956, 0.191, 16.107], [8.676, 1.465, 15.512], [9.669, 2.562, 19.026], [4.38, 0.974, 15.459], [2.461, 6.381, 13.697]]}, "run_times": ["melt and quench of 2 cells with the learned potential PET-MAD, 64 runs (165 atoms): 2,406 to 5,073 s each on 4 vCPUs (AMD EPYC, Intel Xeon).", "r²SCAN relaxation, 128 runs (165 atoms): 118 to 1,093 s each on 16 vCPUs (AMD EPYC, Intel Xeon).", "HSE06 single point, 4 runs (165 atoms): 463 to 652 s each on 16 vCPUs (AMD EPYC, Intel Xeon)."]}